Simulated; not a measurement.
{"formula": "LiAlSi2O6", "space_group": "C2/c", "property": "point defect", "of": {"defect": "Ni on Li's site"}, "method": {"name": "r²SCAN supercell at one k-point, searched from several starting structures in PBEsol, relaxed in VASP, given its energies by single points in our DFT code, corrected for its size, and set against HSE06's band edges", "program": "VASP 6.6.1 for the supercells' structures, with our DFT code for their energies, our DFT code for the band edges and the permittivity, and pydefect 0.10.1 for the correction", "known_error": "Twenty-nine levels of Ti to Cu, nearly all in tetrahedral semiconductors, were 0.2 eV from measured ones on average, but both in gaps of over 3.5 eV were 0.8 too high; formation energies were 0.5 eV off for Schottky and Frenkel pairs, nearly all in halides, and a like calculation of neutral oxygen vacancies was 0.8 eV off. All those tests but the oxygen vacancies' had VASP's energies for the supercells, and not our DFT code's. The cells weren't relaxed again in our DFT code, which would usually change the energies only slightly. A capture's relaxation and emission peak are more sensitive to that."}, "notes": ["Charges from +3 to −3 were calculated, in a supercell of 80 atoms whose images lie 9.5 Å apart. There, at one mean-value k-point, away from Γ, VASP relaxed 36 defect structures with PBEsol, and then, with r²SCAN, the best at each charge that the defect held. A relaxation stops, often at its first step in the second functional, once it is predicted to gain under 4 meV more in the first or 8 meV in the second, and that gain is counted. One that runs out of steps may have up to 50 meV left. The size correction (after Kumagai and Oba) uses a static permittivity of 7.0 to 13.4 by axis.", "The remaining notes are on the crystal's structure and ground state.", "The gap in r²SCAN is typically 20 to 30% too narrow, by our tests."], "caution": "Some of these results are doubtful; see the notes after them.", "values": {"host_band_gap_eV": 7.54, "stable_charges": [2, 1, 0, -1, -3], "further_charges_may_be_stable": true, "transition_levels": [{"charges": "+2/+1", "above_valence_band_eV": 0.36, "below_conduction_band_eV": 7.18}, {"charges": "+1/0", "above_valence_band_eV": 4.6, "below_conduction_band_eV": 2.94}, {"charges": "0/-1", "above_valence_band_eV": 6.14, "below_conduction_band_eV": 1.4}, {"charges": "-1/-3", "above_valence_band_eV": 6.45, "below_conduction_band_eV": 1.09}], "formation_energy_with_fermi_level_at_valence_band_top_eV": {"+3": -2.42, "+2": -3.08, "+1": -2.72, "0": 1.88, "-1": 8.01, "-2": 14.52, "-3": 20.92}, "formation_energy_with_fermi_level_in_mid_gap_eV": 1.05, "growth_for_these_energies": {"favours_the_defect": "most", "chemical_potentials_from_elements_at_0_K_eV": {"Ni": 0.0, "Li": -2.75}, "in_equilibrium_with": ["the phases into which the crystal would decompose, in its place", "elemental Ni", "solid SiO₂ from the Materials Project", "solid LiAlSiO₄ from the Materials Project", "solid NiAl₂O₄ from OQMD"]}, "unpaired_electrons": {"+2": null, "+1": 2, "0": 1, "-1": 0, "-3": 0}, "capture_of_a_carrier": {"charge_before": 0, "captures": "hole", "zero_phonon_line_eV": 4.6, "relaxation_energy_eV": 1.28, "mean_phonon_energy_meV": 69, "huang_rhys_factor": 18.6, "classical_barrier_to_nonradiative_capture_eV": 2.15, "emission_peak_if_radiative_eV": 3.32, "emission_width_at_300_K_eV": 0.75}}, "structure": {"cell": {"a": 9.495, "b": 8.388, "c": 5.221, "beta": 110.42}, "sites": [["Li", "4e", 0, 0.2284, 0.25], ["Al", "4e", 0, 0.5929, 0.25], ["Si", "8f", 0.2061, 0.0937, 0.7416], ["O", "8f", 0.1095, 0.4171, 0.1416], ["O", "8f", 0.1348, 0.2673, 0.6997], ["O", "8f", 0.1441, 0.0158, 0.4367]], "relaxed_in": "r²SCAN", "starting_structure": "a measured one from the Crystallography Open Database"}, "ground_state": {"method": "r²SCAN", "program": "our DFT code", "energy_above_hull_meV_per_atom": 7, "magnetic_order": "none"}, "notes_on_the_results": {"notes": ["Aligned by the mean electrostatic potential, HSE06's valence-band top lies 0.88 eV below r²SCAN's, and its conduction-band bottom 0.20 eV above r²SCAN's, whose gap is 6.46 eV with the supercell's settings. Unless it is said below, a deep level stays put while those edges move, so its depth changes by that edge's shift.", "The formation energies and levels are from single points in our DFT code with r²SCAN, at the same k-point, on the structures that VASP relaxed: the perfect cell's and the defect's at charges of +3, +2, +1, 0, −1, −2 and −3. The elements' energies are our DFT code's too, as the chemical potentials are. The structures, the spins, the orbitals that decide which states count and the relaxation that follows a capture are VASP's. So are r²SCAN's own gap and band edges above, and the energy by which the perfect crystal traps a carrier, which therefore compares only roughly with the energies here.", "The level (−1/−3) takes more than one electron at once, but there the charge −2 lies 0.05 eV higher, so near that a negative U isn't shown.", "At a charge of +1, with two unpaired electrons and 87% of the atoms' spin on one Ni, it has 6 O at 2.02 to 2.30 Å, where Li had 6 O at 2.08 to 2.27 Å. At a charge of 0, with one unpaired electron and 93% of the atoms' spin on one Ni, it has 6 O at 2.07 to 2.47 Å, where Li had 6 O at 2.08 to 2.27 Å. At a charge of +2, with one unpaired electron and 80% of the atoms' spin on one Ni, it has 6 O at 1.93 to 2.31 Å, where Li had 6 O at 2.08 to 2.27 Å. At a charge of −1, it has 2 O at 1.86 to 1.92 Å and 1 Si at 2.21 Å, where Li had 6 O at 2.08 to 2.27 Å (of which 4 O are now 2.57 to 2.90 Å away), and lies 1.0 Å off the site. At a charge of −3, it has 2 O at 1.96 to 2.23 Å and 2 Si at 2.17 to 2.23 Å, where Li had 6 O at 2.08 to 2.27 Å (of which 4 O are now 2.63 to 3.10 Å away), and lies 0.9 Å off the site, and one O atom has moved 1.0 Å away from the defect's site.", "These energies put the crystal 7 meV per atom above its competing phases of other formulas, which is within the functional's error, so it is taken as level with them, which narrows the chemical potentials' range or fixes them.", "At a charge of 0 the defect can capture a hole from the valence-band top, which frees 4.60 eV. The atoms then move, by 2.7 amu^½ Å in mass-weighted distance, and give 1.28 eV to phonons, so the emission peaks at 3.32 eV. Of that relaxation, 0.50 eV is the correction for the cell's size, mostly for the ions' polarisation beyond it. The motion and its forces are only those within the cell. By the forces that set off that motion, the phonons' mean energy is 69 meV, and so the Huang–Rhys factor is 19. That makes the band 0.70 eV wide at half its height in the cold, and 0.75 eV at 300 K. The two states' parabolas cross 2.1 eV up, which is the classical barrier to capture without light. Any error in HSE06's gap passes into these energies. Stiff modes rule the phonons' mean energy, so the Huang–Rhys factor is a lower bound. This isn't the light of a transition within Ni's own d or f shells, which wasn't calculated. The hole is taken from its band's edge, though by this method it first traps itself in this crystal, by 1.02 eV, which would lower the zero-phonon line by as much. In our tests in GaN, this method's emission peaks were 0.15 to 0.9 eV too low.", "Where Ni has a partly filled d or f shell, its levels are less sure, since r²SCAN misplaces such a shell. The spin isn't settled, since with three unpaired electrons the charge of +2 lies only about 0.04 eV higher than with one. At a charge of +3 a state with two unpaired electrons lay lowest in PBEsol, but had some of its charge in a band. So the one that was kept, with no unpaired electrons, may be an excited state, and that charge more stable than it seems.", "O₂ is taken as no richer than at 1000 K and 1 bar, and all else is at 0 K. With the Fermi level less than 2.72 eV above the valence-band top, or less than 0.57 eV below the conduction-band bottom, its energy is below zero, so it would form until it had pushed the Fermi level back.", "At a charge of +3, where it isn't stable, the last carriers may be the band's own, which only so small a cell holds near the defect. The size correction reaches 2.3 eV, so the energy at a charge of +3 is less sure. The level (+2/+1) lies inside r²SCAN's own valence band, and would leave the gap if it moved with that edge to HSE06's. By this method, the last hole at a charge of +2 is bound hardly more deeply, if at all, than one that traps itself in the perfect crystal, which gains 1.02 eV with its self-interaction avoided. So it may belong or pass to the host, and that charge may not be stable. Only the nearest neighbours are listed, so longer bonds may be left out. HSE06 often makes so wide a gap too narrow, by a few tenths of an eV or, in the widest, by over 2 eV, so levels may lie further from one edge or both than is given, and one just inside the true gap may be missed. The edges' error also passes into the formation energies of charged states, and of those with a shallow or localised carrier."]}, "run_times": {"this_property": ["Our DFT code, r²SCAN single point (20 atoms, 48 k-points): 7 s on 4 vCPUs (AMD EPYC).", "Our DFT code, HSE06 single point with band energies (20 atoms, 30 k-points, bands at 1 k-point): 32 s on 16 vCPUs (AMD EPYC).", "Our DFT code, r²SCAN single point with band energies (20 atoms, 96 k-points, bands at 4 k-points): 13 s on 4 vCPUs (AMD EPYC).", "Our DFT code, r²SCAN DFPT Γ-point phonons, permittivity and Born charges with their ground state (20 atoms, 48 k-points, further k-points of its own for the field's response): 26 s on 16 vCPUs (AMD EPYC).", "pydefect, finite-size charge corrections, 42 runs: 2 to 3 s each on 4 vCPUs, summing to 90 s.", "Our DFT code, r²SCAN single point, 8 runs (80 atoms, 1 k-point): from 14 s to 2.0 min (spin-polarised, charged cell) on 4 vCPUs (Intel Xeon), summing to 9.3 min.", "Its runs, timed or not, include those on the perfect crystal, and any on an element, but not those behind its hull of competing phases."]}}